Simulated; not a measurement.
{"series": "A molecule breaks one of a surface atom's bonds (the etchant: HX; the proton's relay: none; the surface: β-Si₃N₄(0001) with 6.0 X and 6.0 NH per nm²; the site: 1; the bond: to *N (a back bond); the atom's end groups: X₃; the atom's bonds to the solid: 1; the earlier steps: 2 × HX)", "what_changes": "the halogen X", "about": "These values are gathered from the members' own records, and the series may have further members that aren't given here. A pair of members is compared in the methods that have both. The methods disagree on it if two put it in opposite orders, each by more than any stated margin, and it's otherwise too close to tell if one is within that margin. Signs are counted likewise. A percentage is null where the mean size is within the margin. Agreement between methods doesn't show that they're right.", "quantities": [{"quantity": "the barrier from the lowest earlier minimum on the surface to the saddle, in eV", "methods_and_checks": ["Plane-wave PAW DFT on slabs in VASP 6.6.1, with no zero-point terms. A learned potential proposed the structures, r²SCAN+rVV10 converged them, and any other method is a single point on those. Where 17 saddles from the same search were set against experiments, mostly for small molecules on silicon and metals, r²SCAN+rVV10's energy from the gas was off by 0.38 eV on average (70% of their mean size), and too low in 16. Against seven measured activation energies of eliminations from silanes, halodisilanes and germanes in the gas, r²SCAN+rVV10 with zero-point terms was off by 0.18 eV on average (8%), and missed our mark on the changes between like reactions (0.28 eV off, or about 100% of their mean size). On those molecules ωB97M-V (7%) and CCSD(T) (5%) met our marks. The highest step of one atom's removal didn't predict the measured activation energies of eight whole etches of Si and SiO₂, and missed our mark. Three of those, all by halogens or their atoms, had a stage for which no path to a stable product was found, and the other five were off by 0.8 eV on average (about 80%). These checks, and any counts of repeated searches, are from calculations in our DFT code, another code. The quickest 26 of 28 steps that were searched afresh in both codes had the same sort of outcome, though in one a search found only a part of the path. Their r²SCAN+rVV10 barriers and other energies differed by a mean 0.018 eV (under 2%), and by at most 0.05 eV but for two reaction energies (0.13 and 0.28 eV), whose searches probably found different products. The other 2 weren't compared. RPBE has no dispersion term, so can put a state that dispersion binds, as it does a large adsorbed molecule, far too high. The methods' agreement is therefore also counted without it. A value “on a cluster” is a hybrid's on the slab, corrected to the named method on a cluster that is cut from it, and so isn't independent of that hybrid's."], "members": [{"member": "F", "note": "Its own record lists a doubt.", "r²SCAN+rVV10": 1.12, "CCSD(T) on a cluster": 1.37, "HSE06-D3(BJ)": 1.24, "rev-vdW-DF2": 1.07, "RPBE": 1.18, "ωB97M-V on a cluster": 1.28}, {"member": "Cl", "note": "Its own record lists a doubt. Its layer is crowded, and the value includes that strain or its relief.", "r²SCAN+rVV10": 1.3, "CCSD(T) on a cluster": 1.52, "HSE06-D3(BJ)": 1.38, "rev-vdW-DF2": 1.2, "RPBE": 1.7, "ωB97M-V on a cluster": 1.49}], "agreement": {"margin": 0.03, "all methods but CCSD(T) on a cluster and RPBE and ωB97M-V on a cluster": {"on_each_member's_sign": {"agree": 2, "disagree": 0}, "on_each_pair's_order": {"agree": 1, "disagree": 0}}, "all methods": {"on_each_member's_sign": {"agree": 2, "disagree": 0}, "on_each_pair's_order": {"agree": 1, "disagree": 0}}, "HSE06-D3(BJ) against r²SCAN+rVV10": {"on_each_member's_sign": {"agree": 2, "disagree": 0}, "on_each_pair's_order": {"agree": 1, "disagree": 0}, "mean_difference": 0.1, "mean_absolute_difference_as_percent_of_the_mean_size": 8.3, "mean_absolute_difference_in_changes_between_members_as_percent_of_their_mean_size": 22.2}, "rev-vdW-DF2 against r²SCAN+rVV10": {"on_each_member's_sign": {"agree": 2, "disagree": 0}, "on_each_pair's_order": {"agree": 1, "disagree": 0}, "mean_difference": -0.075, "mean_absolute_difference_as_percent_of_the_mean_size": 6.2, "mean_absolute_difference_in_changes_between_members_as_percent_of_their_mean_size": 27.8}, "CCSD(T) on a cluster against r²SCAN+rVV10": {"on_each_member's_sign": {"agree": 2, "disagree": 0}, "on_each_pair's_order": {"agree": 1, "disagree": 0}, "mean_difference": 0.235, "mean_absolute_difference_as_percent_of_the_mean_size": 19.4, "mean_absolute_difference_in_changes_between_members_as_percent_of_their_mean_size": 16.7}, "RPBE against r²SCAN+rVV10": {"on_each_member's_sign": {"agree": 2, "disagree": 0}, "on_each_pair's_order": {"agree": 1, "disagree": 0}, "mean_difference": 0.23, "mean_absolute_difference_as_percent_of_the_mean_size": 19.0, "mean_absolute_difference_in_changes_between_members_as_percent_of_their_mean_size": 188.9}, "ωB97M-V on a cluster against r²SCAN+rVV10": {"on_each_member's_sign": {"agree": 2, "disagree": 0}, "on_each_pair's_order": {"agree": 1, "disagree": 0}, "mean_difference": 0.175, "mean_absolute_difference_as_percent_of_the_mean_size": 14.5, "mean_absolute_difference_in_changes_between_members_as_percent_of_their_mean_size": 16.7}}}, {"quantity": "the largest rise on the whole way from the reactants to the products, any desorption included, in eV", "methods_and_checks": ["Plane-wave PAW DFT on slabs in VASP 6.6.1, with no zero-point terms. A learned potential proposed the structures, r²SCAN+rVV10 converged them, and any other method is a single point on those. Where 17 saddles from the same search were set against experiments, mostly for small molecules on silicon and metals, r²SCAN+rVV10's energy from the gas was off by 0.38 eV on average (70% of their mean size), and too low in 16. Against seven measured activation energies of eliminations from silanes, halodisilanes and germanes in the gas, r²SCAN+rVV10 with zero-point terms was off by 0.18 eV on average (8%), and missed our mark on the changes between like reactions (0.28 eV off, or about 100% of their mean size). On those molecules ωB97M-V (7%) and CCSD(T) (5%) met our marks. The highest step of one atom's removal didn't predict the measured activation energies of eight whole etches of Si and SiO₂, and missed our mark. Three of those, all by halogens or their atoms, had a stage for which no path to a stable product was found, and the other five were off by 0.8 eV on average (about 80%). These checks, and any counts of repeated searches, are from calculations in our DFT code, another code. The quickest 26 of 28 steps that were searched afresh in both codes had the same sort of outcome, though in one a search found only a part of the path. Their r²SCAN+rVV10 barriers and other energies differed by a mean 0.018 eV (under 2%), and by at most 0.05 eV but for two reaction energies (0.13 and 0.28 eV), whose searches probably found different products. The other 2 weren't compared. RPBE has no dispersion term, so can put a state that dispersion binds, as it does a large adsorbed molecule, far too high. The methods' agreement is therefore also counted without it. A value “on a cluster” is a hybrid's on the slab, corrected to the named method on a cluster that is cut from it, and so isn't independent of that hybrid's."], "members": [{"member": "F", "note": "Its own record lists a doubt.", "r²SCAN+rVV10": 1.12, "CCSD(T) on a cluster": 1.37, "HSE06-D3(BJ)": 1.24, "rev-vdW-DF2": 1.07, "RPBE": 1.18, "ωB97M-V on a cluster": 1.28}, {"member": "Cl", "note": "Its own record lists a doubt. Its layer is crowded, and the value includes that strain or its relief.", "r²SCAN+rVV10": 1.3, "CCSD(T) on a cluster": 1.52, "HSE06-D3(BJ)": 1.38, "rev-vdW-DF2": 1.2, "RPBE": 1.76, "ωB97M-V on a cluster": 1.49}], "agreement": {"margin": 0.03, "all methods but CCSD(T) on a cluster and RPBE and ωB97M-V on a cluster": {"on_each_member's_sign": {"agree": 2, "disagree": 0}, "on_each_pair's_order": {"agree": 1, "disagree": 0}}, "all methods": {"on_each_member's_sign": {"agree": 2, "disagree": 0}, "on_each_pair's_order": {"agree": 1, "disagree": 0}}, "HSE06-D3(BJ) against r²SCAN+rVV10": {"on_each_member's_sign": {"agree": 2, "disagree": 0}, "on_each_pair's_order": {"agree": 1, "disagree": 0}, "mean_difference": 0.1, "mean_absolute_difference_as_percent_of_the_mean_size": 8.3, "mean_absolute_difference_in_changes_between_members_as_percent_of_their_mean_size": 22.2}, "rev-vdW-DF2 against r²SCAN+rVV10": {"on_each_member's_sign": {"agree": 2, "disagree": 0}, "on_each_pair's_order": {"agree": 1, "disagree": 0}, "mean_difference": -0.075, "mean_absolute_difference_as_percent_of_the_mean_size": 6.2, "mean_absolute_difference_in_changes_between_members_as_percent_of_their_mean_size": 27.8}, "CCSD(T) on a cluster against r²SCAN+rVV10": {"on_each_member's_sign": {"agree": 2, "disagree": 0}, "on_each_pair's_order": {"agree": 1, "disagree": 0}, "mean_difference": 0.235, "mean_absolute_difference_as_percent_of_the_mean_size": 19.4, "mean_absolute_difference_in_changes_between_members_as_percent_of_their_mean_size": 16.7}, "RPBE against r²SCAN+rVV10": {"on_each_member's_sign": {"agree": 2, "disagree": 0}, "on_each_pair's_order": {"agree": 1, "disagree": 0}, "mean_difference": 0.26, "mean_absolute_difference_as_percent_of_the_mean_size": 21.5, "mean_absolute_difference_in_changes_between_members_as_percent_of_their_mean_size": 222.2}, "ωB97M-V on a cluster against r²SCAN+rVV10": {"on_each_member's_sign": {"agree": 2, "disagree": 0}, "on_each_pair's_order": {"agree": 1, "disagree": 0}, "mean_difference": 0.175, "mean_absolute_difference_as_percent_of_the_mean_size": 14.5, "mean_absolute_difference_in_changes_between_members_as_percent_of_their_mean_size": 16.7}}}, {"quantity": "the saddle's energy from the gas, in eV", "methods_and_checks": ["Plane-wave PAW DFT on slabs in VASP 6.6.1, with no zero-point terms. A learned potential proposed the structures, r²SCAN+rVV10 converged them, and any other method is a single point on those. Where 17 saddles from the same search were set against experiments, mostly for small molecules on silicon and metals, r²SCAN+rVV10's energy from the gas was off by 0.38 eV on average (70% of their mean size), and too low in 16. Against seven measured activation energies of eliminations from silanes, halodisilanes and germanes in the gas, r²SCAN+rVV10 with zero-point terms was off by 0.18 eV on average (8%), and missed our mark on the changes between like reactions (0.28 eV off, or about 100% of their mean size). On those molecules ωB97M-V (7%) and CCSD(T) (5%) met our marks. The highest step of one atom's removal didn't predict the measured activation energies of eight whole etches of Si and SiO₂, and missed our mark. Three of those, all by halogens or their atoms, had a stage for which no path to a stable product was found, and the other five were off by 0.8 eV on average (about 80%). These checks, and any counts of repeated searches, are from calculations in our DFT code, another code. The quickest 26 of 28 steps that were searched afresh in both codes had the same sort of outcome, though in one a search found only a part of the path. Their r²SCAN+rVV10 barriers and other energies differed by a mean 0.018 eV (under 2%), and by at most 0.05 eV but for two reaction energies (0.13 and 0.28 eV), whose searches probably found different products. The other 2 weren't compared. RPBE has no dispersion term, so can put a state that dispersion binds, as it does a large adsorbed molecule, far too high. The methods' agreement is therefore also counted without it. A value “on a cluster” is a hybrid's on the slab, corrected to the named method on a cluster that is cut from it, and so isn't independent of that hybrid's."], "members": [{"member": "F", "note": "Its own record lists a doubt.", "r²SCAN+rVV10": 0.75, "CCSD(T) on a cluster": 1.09, "HSE06-D3(BJ)": 0.94, "rev-vdW-DF2": 0.77, "RPBE": 1.13, "ωB97M-V on a cluster": 0.97}, {"member": "Cl", "note": "Its own record lists a doubt. Its layer is crowded, and the value includes that strain or its relief.", "r²SCAN+rVV10": 1.13, "CCSD(T) on a cluster": 1.35, "HSE06-D3(BJ)": 1.2, "rev-vdW-DF2": 1.04, "RPBE": 1.76, "ωB97M-V on a cluster": 1.32}], "agreement": {"margin": 0.03, "all methods but CCSD(T) on a cluster and RPBE and ωB97M-V on a cluster": {"on_each_member's_sign": {"agree": 2, "disagree": 0}, "on_each_pair's_order": {"agree": 1, "disagree": 0}}, "all methods": {"on_each_member's_sign": {"agree": 2, "disagree": 0}, "on_each_pair's_order": {"agree": 1, "disagree": 0}}, "HSE06-D3(BJ) against r²SCAN+rVV10": {"on_each_member's_sign": {"agree": 2, "disagree": 0}, "on_each_pair's_order": {"agree": 1, "disagree": 0}, "mean_difference": 0.13, "mean_absolute_difference_as_percent_of_the_mean_size": 13.8, "mean_absolute_difference_in_changes_between_members_as_percent_of_their_mean_size": 31.6}, "rev-vdW-DF2 against r²SCAN+rVV10": {"on_each_member's_sign": {"agree": 2, "disagree": 0}, "on_each_pair's_order": {"agree": 1, "disagree": 0}, "mean_difference": -0.035, "mean_absolute_difference_as_percent_of_the_mean_size": 5.9, "mean_absolute_difference_in_changes_between_members_as_percent_of_their_mean_size": 28.9}, "CCSD(T) on a cluster against r²SCAN+rVV10": {"on_each_member's_sign": {"agree": 2, "disagree": 0}, "on_each_pair's_order": {"agree": 1, "disagree": 0}, "mean_difference": 0.28, "mean_absolute_difference_as_percent_of_the_mean_size": 29.8, "mean_absolute_difference_in_changes_between_members_as_percent_of_their_mean_size": 31.6}, "RPBE against r²SCAN+rVV10": {"on_each_member's_sign": {"agree": 2, "disagree": 0}, "on_each_pair's_order": {"agree": 1, "disagree": 0}, "mean_difference": 0.505, "mean_absolute_difference_as_percent_of_the_mean_size": 53.7, "mean_absolute_difference_in_changes_between_members_as_percent_of_their_mean_size": 65.8}, "ωB97M-V on a cluster against r²SCAN+rVV10": {"on_each_member's_sign": {"agree": 2, "disagree": 0}, "on_each_pair's_order": {"agree": 1, "disagree": 0}, "mean_difference": 0.205, "mean_absolute_difference_as_percent_of_the_mean_size": 21.8, "mean_absolute_difference_in_changes_between_members_as_percent_of_their_mean_size": 7.9}}}, {"quantity": "the adsorption energy, in eV", "methods_and_checks": ["Plane-wave PAW DFT on slabs in VASP 6.6.1, with no zero-point terms. A learned potential proposed the structures, r²SCAN+rVV10 converged them, and any other method is a single point on those. Where 17 saddles from the same search were set against experiments, mostly for small molecules on silicon and metals, r²SCAN+rVV10's energy from the gas was off by 0.38 eV on average (70% of their mean size), and too low in 16. Against seven measured activation energies of eliminations from silanes, halodisilanes and germanes in the gas, r²SCAN+rVV10 with zero-point terms was off by 0.18 eV on average (8%), and missed our mark on the changes between like reactions (0.28 eV off, or about 100% of their mean size). On those molecules ωB97M-V (7%) and CCSD(T) (5%) met our marks. The highest step of one atom's removal didn't predict the measured activation energies of eight whole etches of Si and SiO₂, and missed our mark. Three of those, all by halogens or their atoms, had a stage for which no path to a stable product was found, and the other five were off by 0.8 eV on average (about 80%). These checks, and any counts of repeated searches, are from calculations in our DFT code, another code. The quickest 26 of 28 steps that were searched afresh in both codes had the same sort of outcome, though in one a search found only a part of the path. Their r²SCAN+rVV10 barriers and other energies differed by a mean 0.018 eV (under 2%), and by at most 0.05 eV but for two reaction energies (0.13 and 0.28 eV), whose searches probably found different products. The other 2 weren't compared. RPBE has no dispersion term, so can put a state that dispersion binds, as it does a large adsorbed molecule, far too high. The methods' agreement is therefore also counted without it. A value “on a cluster” is a hybrid's on the slab, corrected to the named method on a cluster that is cut from it, and so isn't independent of that hybrid's."], "members": [{"member": "F", "note": "Its own record lists a doubt.", "r²SCAN+rVV10": -0.37, "CCSD(T) on a cluster": -0.28, "HSE06-D3(BJ)": -0.29, "rev-vdW-DF2": -0.3, "RPBE": -0.05, "ωB97M-V on a cluster": -0.31}, {"member": "Cl", "note": "Its own record lists a doubt. Its layer is crowded, and the value includes that strain or its relief.", "r²SCAN+rVV10": -0.16, "CCSD(T) on a cluster": -0.16, "HSE06-D3(BJ)": -0.19, "rev-vdW-DF2": -0.16, "RPBE": 0.06, "ωB97M-V on a cluster": -0.17}], "agreement": {"margin": 0.03, "all methods but CCSD(T) on a cluster and RPBE and ωB97M-V on a cluster": {"on_each_member's_sign": {"agree": 2, "disagree": 0}, "on_each_pair's_order": {"agree": 1, "disagree": 0}}, "all methods": {"on_each_member's_sign": {"agree": 1, "disagree": 1}, "on_each_pair's_order": {"agree": 1, "disagree": 0}}, "HSE06-D3(BJ) against r²SCAN+rVV10": {"on_each_member's_sign": {"agree": 2, "disagree": 0}, "on_each_pair's_order": {"agree": 1, "disagree": 0}, "mean_difference": 0.025, "mean_absolute_difference_as_percent_of_the_mean_size": 20.8, "mean_absolute_difference_in_changes_between_members_as_percent_of_their_mean_size": 52.4}, "rev-vdW-DF2 against r²SCAN+rVV10": {"on_each_member's_sign": {"agree": 2, "disagree": 0}, "on_each_pair's_order": {"agree": 1, "disagree": 0}, "mean_difference": 0.035, "mean_absolute_difference_as_percent_of_the_mean_size": 13.2, "mean_absolute_difference_in_changes_between_members_as_percent_of_their_mean_size": 33.3}, "CCSD(T) on a cluster against r²SCAN+rVV10": {"on_each_member's_sign": {"agree": 2, "disagree": 0}, "on_each_pair's_order": {"agree": 1, "disagree": 0}, "mean_difference": 0.045, "mean_absolute_difference_as_percent_of_the_mean_size": 17.0, "mean_absolute_difference_in_changes_between_members_as_percent_of_their_mean_size": 42.9}, "RPBE against r²SCAN+rVV10": {"on_each_member's_sign": {"agree": 1, "disagree": 1}, "on_each_pair's_order": {"agree": 1, "disagree": 0}, "mean_difference": 0.27, "mean_absolute_difference_as_percent_of_the_mean_size": 101.9, "mean_absolute_difference_in_changes_between_members_as_percent_of_their_mean_size": 47.6}, "ωB97M-V on a cluster against r²SCAN+rVV10": {"on_each_member's_sign": {"agree": 2, "disagree": 0}, "on_each_pair's_order": {"agree": 1, "disagree": 0}, "mean_difference": 0.025, "mean_absolute_difference_as_percent_of_the_mean_size": 13.2, "mean_absolute_difference_in_changes_between_members_as_percent_of_their_mean_size": 33.3}}}, {"quantity": "the reaction energy, in eV", "methods_and_checks": ["Plane-wave PAW DFT on slabs in VASP 6.6.1, with no zero-point terms. A learned potential proposed the structures, r²SCAN+rVV10 converged them, and any other method is a single point on those. Where 17 saddles from the same search were set against experiments, mostly for small molecules on silicon and metals, r²SCAN+rVV10's energy from the gas was off by 0.38 eV on average (70% of their mean size), and too low in 16. Against seven measured activation energies of eliminations from silanes, halodisilanes and germanes in the gas, r²SCAN+rVV10 with zero-point terms was off by 0.18 eV on average (8%), and missed our mark on the changes between like reactions (0.28 eV off, or about 100% of their mean size). On those molecules ωB97M-V (7%) and CCSD(T) (5%) met our marks. The highest step of one atom's removal didn't predict the measured activation energies of eight whole etches of Si and SiO₂, and missed our mark. Three of those, all by halogens or their atoms, had a stage for which no path to a stable product was found, and the other five were off by 0.8 eV on average (about 80%). These checks, and any counts of repeated searches, are from calculations in our DFT code, another code. The quickest 26 of 28 steps that were searched afresh in both codes had the same sort of outcome, though in one a search found only a part of the path. Their r²SCAN+rVV10 barriers and other energies differed by a mean 0.018 eV (under 2%), and by at most 0.05 eV but for two reaction energies (0.13 and 0.28 eV), whose searches probably found different products. The other 2 weren't compared. RPBE has no dispersion term, so can put a state that dispersion binds, as it does a large adsorbed molecule, far too high. The methods' agreement is therefore also counted without it. A value “on a cluster” is a hybrid's on the slab, corrected to the named method on a cluster that is cut from it, and so isn't independent of that hybrid's."], "members": [{"member": "F", "note": "Its own record lists a doubt.", "r²SCAN+rVV10": -0.77, "CCSD(T) on a cluster": -0.79, "HSE06-D3(BJ)": -0.72, "rev-vdW-DF2": -0.79, "RPBE": -1.35, "ωB97M-V on a cluster": -0.75}, {"member": "Cl", "note": "Its own record lists a doubt. Its layer is crowded, and the value includes that strain or its relief.", "r²SCAN+rVV10": -1.07, "CCSD(T) on a cluster": -0.87, "HSE06-D3(BJ)": -0.91, "rev-vdW-DF2": -0.97, "RPBE": -1.97, "ωB97M-V on a cluster": -0.89}], "agreement": {"margin": 0.03, "all methods but CCSD(T) on a cluster and RPBE and ωB97M-V on a cluster": {"on_each_member's_sign": {"agree": 2, "disagree": 0}, "on_each_pair's_order": {"agree": 1, "disagree": 0}}, "all methods": {"on_each_member's_sign": {"agree": 2, "disagree": 0}, "on_each_pair's_order": {"agree": 1, "disagree": 0}}, "HSE06-D3(BJ) against r²SCAN+rVV10": {"on_each_member's_sign": {"agree": 2, "disagree": 0}, "on_each_pair's_order": {"agree": 1, "disagree": 0}, "mean_difference": 0.105, "mean_absolute_difference_as_percent_of_the_mean_size": 11.4, "mean_absolute_difference_in_changes_between_members_as_percent_of_their_mean_size": 36.7}, "rev-vdW-DF2 against r²SCAN+rVV10": {"on_each_member's_sign": {"agree": 2, "disagree": 0}, "on_each_pair's_order": {"agree": 1, "disagree": 0}, "mean_difference": 0.04, "mean_absolute_difference_as_percent_of_the_mean_size": 6.5, "mean_absolute_difference_in_changes_between_members_as_percent_of_their_mean_size": 40.0}, "CCSD(T) on a cluster against r²SCAN+rVV10": {"on_each_member's_sign": {"agree": 2, "disagree": 0}, "on_each_pair's_order": {"agree": 1, "disagree": 0}, "mean_difference": 0.09, "mean_absolute_difference_as_percent_of_the_mean_size": 12.0, "mean_absolute_difference_in_changes_between_members_as_percent_of_their_mean_size": 73.3}, "RPBE against r²SCAN+rVV10": {"on_each_member's_sign": {"agree": 2, "disagree": 0}, "on_each_pair's_order": {"agree": 1, "disagree": 0}, "mean_difference": -0.74, "mean_absolute_difference_as_percent_of_the_mean_size": 80.4, "mean_absolute_difference_in_changes_between_members_as_percent_of_their_mean_size": 106.7}, "ωB97M-V on a cluster against r²SCAN+rVV10": {"on_each_member's_sign": {"agree": 2, "disagree": 0}, "on_each_pair's_order": {"agree": 1, "disagree": 0}, "mean_difference": 0.1, "mean_absolute_difference_as_percent_of_the_mean_size": 10.9, "mean_absolute_difference_in_changes_between_members_as_percent_of_their_mean_size": 53.3}}}]}